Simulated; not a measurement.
{"formula": "PtSn4", "space_group": "Ccce", "property": "surface energy and work function", "of": {"face": "(0 0 1)", "termination": "2 Sn, with Pt at 1.06 Å beneath it as cut"}, "method": {"name": "r²SCAN on a slab", "program": "dft", "known_error": "In our r²SCAN tests, work functions were 0.2 eV too low on average and up to 0.7 (37 faces of 16 crystals), and five elements' mean surface energies within 21% of measurement; compounds' are untested."}, "notes": ["The surface stress is rough: in our test on one face of a metal, it went from 0.8 to 1.9 N/m with the mesh and the thickness.", "The cut breaks 26.9 Sn–Sn (3.28 to 3.41 Å) and 10.7 Pt–Sn (2.81 Å) bonds per nm², for the two new faces together.", "The slab is bare and stoichiometric. A learned potential (PET-OMat) chose its cut and starting positions, from which r²SCAN relaxed it. A reconstruction may have been missed, and no other thickness was tried.", "The values leave out spin–orbit coupling.", "The remaining notes are on the crystal's structure and ground state.", "r²SCAN puts grey tin, the reference for Sn, about 0.1 eV per atom too far below white tin, the metal (against the real difference in Mehl et al., arXiv:2010.07168). So a metal's formation energy can be about 0.1 eV too high for each Sn atom, as our fit to measured intermetallics also finds, with a wide scatter. That changes its energy above the hull only where elemental Sn is a competing phase."], "values": {"surface_energy_J_per_m2": 0.65, "work_function_eV": 4.36, "tensile_surface_stress_averaged_over_directions_N_per_m": 0.1, "outer_atoms_move_out_from_slab_middle_A": {"Sn": -0.05}}, "measured": ["Measured on PtSn4 (orthorhombic PtSn4, Ccce): work function 4.7 eV (film, (010) face, photoemission secondary electron cut-off)."], "structure": {"origin_choice": 2, "cell": {"a": 6.465, "b": 11.516, "c": 6.433}, "sites": [["Pt", "4a", 0, 0.25, 0.25], ["Sn", "16i", 0.1679, 0.1241, 0.5848]], "relaxed_in": "r²SCAN", "starting_structure": "a measured one from the Crystallography Open Database", "slab": {"atoms": 20, "thickness_A": 12.9, "surface_cell": {"a": 6.46, "b": 6.6, "gamma": 60.7}}}, "ground_state": {"method": "r²SCAN", "program": "dft", "energy_above_hull_meV_per_atom": 43, "magnetic_order": "none"}, "run_times": {"this_property": ["The learned potential PET-OMat, first guess at the structure, which DFT may not use (10 atoms): 11 s on 4 vCPUs (Intel Xeon).", "The learned potential PET-OMat, screening and relaxations of candidate slabs, 3 runs (at most 112 atoms): from 49 s (1 face) to 6.3 min (14 faces) on 16 vCPUs, summing to 8.3 min.", "r²SCAN relaxation in a fixed cell, 3 runs (36 k-points, cell with vacuum): from 97 s (20 atoms, 4 steps) to 9.5 min (30 atoms, 9 steps) on 16 vCPUs (AMD EPYC), summing to 15 min.", "r²SCAN single point, 6 runs: from 20 s (10 atoms, 891 k-points) to 81 s (30 atoms, 81 k-points, cell with vacuum) on 16 vCPUs, summing to 4.2 min.", "Together these used 7.4 vCPU-hours.", "These runs were for 3 cuts of its faces together."]}}